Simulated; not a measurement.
{"material": "amorphous SiO₂/largely crystalline HfO₂ with an oxide layer of 75% Pm and 25% Lu", "family": "dipole layers between amorphous silica and largely crystalline hafnia", "design": {"dopant": "Pm", "codopant": "Lu", "share": 25}, "added_cations_1e14_per_cm2": {"Lu": 1.81, "Pm": 5.44}, "method": "Learned potentials made this structure. NEP89 quenched the two films, and PET-MAD relaxed them, and then, with every mass set to 25 u, melted the middle of the stack at 5000 K, held it at 3200 K for 4.5 ps, cooled it to 1400 K in 9 ps and then to 100 K, and relaxed it. r²SCAN in our DFT code at 500 eV (PAW, Γ point, dipole correction) then relaxed it for up to 12 steps, towards 0.12 eV/Å. Atoms tagged 0 stayed where the potentials put them, and those tagged 2 moved as one body. The undoped stacks' and crystalline oxides' values were calculated beforehand in our DFT code, with the same PAW files. A threshold shift is the vacuum step of a blank, which is the same stack with a layer of HfO₂, less this stack's. The learned potential is poor for open 4f shells, so it melted La in place of Pm, and only the DFT relaxation tells the two apart. There Pm is trivalent, with its 4f electrons held in the core, so their levels are left out of the gap.", "check_against_measurements": "This method missed its check: for six elements, differences between mean shifts were 0.32 V off, where 0.25 was allowed and predicting no change gives 0.44. That supports a large change's direction, and not its size. The other quantities are unchecked. No measured shift was compared for Lu. No measured shift was compared for Pm.", "limits": "There is no silicon channel, gate metal or fixed charge, and the layer was put at the interface by hand. The potentials have no explicit long-range electrostatics. PET-MAD's energies favour large dipoles more than r²SCAN's do, so it probably exaggerates differences between layers. The slab's free faces can set its gap. The melt's height is fixed by an assumed volume for each oxide, which the added thickness mostly repeats.", "note": "This is one small glass. Its step scatters from glass to glass by 0.6 to 1.2 V, depending on the layer, so only the mean of many is a prediction. A state's shares are as our DFT code divides it among the atoms, and another division would give other shares.", "caution": "Some of these results are doubtful; see the notes after them.", "zero_of_the_shifts": "The blank only adds HfO₂ to HfO₂, which should shift nothing, yet its vacuum step lies 0.26 ± 0.05 V from that of the stack with no layer, for an unknown cause. So the zero of these shifts is unsure by about that much, and those from the blank were mostly more negative than the measured ones.", "threshold_shift_of_all_cells_V": {"mean": -0.465, "standard_error": 0.071, "cells": 128, "mean_from_the_stack_with_no_layer": -0.201}, "r2SCAN": {"vacuum_step_hafnia_less_silica_eV": -0.56, "slab_gap_eV": 4.174, "highest_filled_state_shares": {"O": 0.92, "Si": 0.0, "Hf": 0.03, "Lu": 0.04, "Pm": 0.02}, "lowest_empty_state_shares": {"O": 0.58, "Si": 0.05, "Hf": 0.06, "Lu": 0.01, "Pm": 0.29}, "threshold_shift_V": -0.324, "largest_force_left_eV_per_angstrom": 0.329, "dopants": {"Lu": {"effective_coordination_number": 5.46, "oxygen_bond_angstrom": 2.192, "share_of_its_oxygens_on_Si": 0.17, "share_of_its_oxygens_on_Hf": 0.83}, "Pm": {"effective_coordination_number": 5.55, "oxygen_bond_angstrom": 2.377, "share_of_its_oxygens_on_Si": 0.17, "share_of_its_oxygens_on_Hf": 0.83}}, "Si_O_Si_bridges": 45, "oxygens_on_one_Si": 6, "O_O_bonds": 0}, "structure_from_the_learned_potentials": {"cell_angstrom": [10.5, 10.5, 29.0], "elements": "O Si O O O O Si O O O Si O O Si O O Si Si Si O O Si O O O Si Si O Si O O O Si O O Si Si O O Si O Si O Si O O O O Si Si O O Si O O Si O O Si O O O O O O O Si O O O Si O O O Hf O O O O O Hf O O Hf O O Hf O O O Hf O O O Hf O O O Hf O Hf O O O O O O O O O O O Hf O O Hf Hf Hf O O Hf O O Hf Hf Hf Hf Hf Hf Hf O O O Hf Hf Hf O O O O O O Hf O O Lu Pm O Pm O Pm Pm Pm O Lu O O O O O O O O Pm", "tags": "01001000101100110111010010110011010010011000100000010010000101110110111111221222111211221221211221211122211212222211212222212122211111112111121211111111111111111111", "positions_angstrom": [[7.891, 5.193, 6.454], [9.33, 1.804, 10.6], [6.822, 0.282, 8.183], [1.609, 0.13, 8.134], [1.834, 1.652, 10.4], [0.536, 1.276, 6.012], [8.693, 3.921, 7.118], [8.406, 7.182, 8.155], [2.906, 9.786, 11.811], [0.491, 7.145, 8.047], [8.896, 4.602, 10.232], [7.832, 1.782, 9.998], [2.058, 3.404, 5.504], [9.74, 7.282, 9.093], [9.73, 5.974, 10.131], [7.096, 9.016, 10.058], [4.563, 2.6, 8.392], [10.431, 7.594, 11.729], [2.32, 5.642, 11.565], [7.45, 4.755, 10.963], [5.439, 8.671, 7.887], [9.345, 10.137, 12.955], [3.94, 5.146, 5.365], [1.858, 6.798, 5.774], [5.555, 6.234, 9.794], [4.308, 0.776, 6.063], [6.295, 5.896, 11.222], [10.468, 8.949, 12.718], [6.03, 9.64, 9.037], [7.02, 7.79, 5.981], [5.309, 8.798, 11.995], [4.928, 0.915, 15.133], [7.302, 1.797, 8.449], [9.87, 8.338, 10.322], [4.41, 7.724, 5.619], [0.564, 7.515, 6.451], [6.907, 8.684, 11.627], [9.622, 7.086, 5.823], [4.414, 2.258, 5.315], [2.881, 2.667, 11.112], [9.576, 0.893, 11.901], [1.221, 1.483, 8.936], [6.127, 2.892, 8.49], [3.434, 6.524, 6.101], [5.48, 5.62, 12.574], [3.928, 3.719, 7.438], [5.436, 10.142, 5.706], [4.317, 1.161, 7.655], [8.194, 6.815, 6.574], [3.628, 3.622, 5.849], [8.135, 2.38, 7.165], [9.85, 6.504, 12.778], [0.884, 2.815, 6.433], [3.536, 6.479, 7.711], [10.142, 1.368, 9.276], [1.424, 10.497, 6.512], [8.848, 4.271, 8.678], [2.868, 0.084, 5.776], [5.616, 8.594, 6.27], [9.622, 3.373, 11.036], [0.703, 9.109, 6.193], [7.303, 7.124, 11.732], [1.96, 4.01, 11.604], [4.852, 10.284, 9.947], [10.112, 3.799, 6.344], [3.989, 2.819, 9.917], [4.007, 6.586, 9.284], [1.507, 2.741, 7.949], [3.17, 5.557, 10.191], [9.363, 0.206, 14.437], [4.054, 9.229, 10.92], [7.833, 9.558, 12.6], [2.831, 3.583, 15.865], [0.19, 4.915, 15.2], [10.125, 0.689, 22.156], [8.378, 10.073, 21.869], [8.741, 3.838, 18.518], [6.626, 9.751, 23.681], [8.376, 7.35, 21.677], [8.373, 2.1, 21.669], [7.396, 7.848, 16.353], [8.02, 4.102, 15.889], [6.648, 0.782, 20.029], [4.875, 8.604, 23.258], [7.788, 6.395, 17.721], [6.268, 6.788, 15.032], [1.374, 8.605, 23.262], [1.374, 4.827, 21.871], [1.501, 6.305, 17.698], [4.874, 10.074, 21.866], [8.374, 3.351, 23.255], [6.559, 8.574, 19.859], [8.375, 4.825, 21.869], [2.311, 1.045, 15.025], [4.88, 1.947, 19.547], [3.126, 2.058, 23.625], [3.129, 7.31, 23.634], [4.905, 0.587, 17.967], [6.625, 5.938, 22.16], [1.974, 0.899, 17.652], [8.215, 7.292, 19.511], [3.119, 1.039, 20.122], [4.872, 4.826, 21.87], [6.622, 7.31, 23.629], [6.624, 2.059, 23.623], [3.113, 8.367, 19.079], [1.079, 3.718, 18.153], [4.871, 7.351, 21.674], [8.988, 7.367, 15.29], [4.872, 2.1, 21.669], [10.121, 2.057, 23.628], [1.374, 10.075, 21.869], [3.124, 0.689, 22.154], [1.371, 7.353, 21.679], [6.616, 6.046, 20.029], [8.255, 2.22, 19.518], [8.376, 8.603, 23.26], [3.778, 1.927, 16.496], [3.123, 9.751, 23.682], [1.371, 2.102, 21.672], [4.873, 3.351, 23.255], [10.126, 9.75, 23.685], [10.122, 7.308, 23.637], [1.588, 7.099, 19.504], [10.124, 5.941, 22.163], [9.923, 4.0, 16.854], [1.373, 3.353, 23.258], [6.626, 0.688, 22.154], [3.123, 5.941, 22.162], [4.952, 7.22, 19.422], [3.534, 3.05, 18.471], [3.087, 5.958, 20.04], [5.538, 2.991, 16.65], [4.376, 6.755, 14.202], [2.95, 4.927, 17.413], [6.708, 9.964, 18.367], [6.624, 4.499, 23.683], [7.095, 9.828, 16.238], [2.822, 5.961, 13.075], [10.112, 6.597, 19.949], [4.738, 5.671, 18.05], [10.124, 4.498, 23.685], [1.568, 2.048, 19.226], [3.123, 4.499, 23.685], [5.518, 8.287, 17.639], [6.629, 4.542, 17.791], [1.376, 2.96, 14.19], [6.41, 3.248, 19.477], [7.114, 1.604, 15.614], [3.73, 8.593, 14.499], [3.384, 9.23, 16.919], [10.248, 0.053, 16.704], [0.908, 7.11, 14.918], [3.674, 8.036, 9.903], [3.585, 0.153, 13.627], [3.299, 2.091, 12.548], [7.985, 1.148, 17.83], [1.182, 8.866, 16.314], [3.319, 6.197, 15.75], [8.52, 8.839, 18.169], [10.229, 2.304, 15.997], [1.357, 6.936, 11.308], [10.186, 1.342, 19.737], [8.139, 5.601, 14.025]]}, "structure_after_r2SCAN": {"cell_angstrom": [10.5, 10.5, 29.0], "elements": "O Si O O O O Si O O O Si O O Si O O Si Si Si O O Si O O O Si Si O Si O O O Si O O Si Si O O Si O Si O Si O O O O Si Si O O Si O O Si O O Si O O O O O O O Si O O O Si O O O Hf O O O O O Hf O O Hf O O Hf O O O Hf O O O Hf O O O Hf O Hf O O O O O O O O O O O Hf O O Hf Hf Hf O O Hf O O Hf Hf Hf Hf Hf Hf Hf O O O Hf Hf Hf O O O O O O Hf O O Lu Pm O Pm O Pm Pm Pm O Lu O O O O O O O O Pm", "tags": "01001000101100110111010010110011010010011000100000010010000101110110111111221222111211221221211221211122211212222211212222212122211111112111121211111111111111111111", "positions_angstrom": [[7.891, 5.193, 6.454], [9.349, 1.815, 10.543], [6.822, 0.282, 8.183], [1.609, 0.13, 8.134], [1.785, 1.716, 10.406], [0.536, 1.276, 6.012], [8.693, 3.921, 7.118], [8.406, 7.182, 8.155], [2.959, 9.778, 11.776], [0.491, 7.145, 8.047], [8.916, 4.597, 10.226], [7.832, 1.798, 9.994], [2.058, 3.404, 5.504], [9.74, 7.282, 9.093], [9.712, 5.978, 10.109], [7.11, 8.996, 10.028], [4.563, 2.6, 8.392], [10.59, 7.653, 11.634], [2.362, 5.703, 11.481], [7.489, 4.719, 11.005], [5.439, 8.671, 7.887], [9.475, 10.113, 12.843], [3.94, 5.146, 5.365], [1.858, 6.798, 5.774], [5.655, 6.167, 9.659], [4.308, 0.776, 6.063], [6.292, 5.85, 11.144], [10.648, 9.002, 12.596], [6.03, 9.64, 9.037], [7.02, 7.79, 5.981], [5.388, 8.872, 11.983], [5.572, 1.278, 14.412], [7.302, 1.797, 8.449], [9.874, 8.366, 10.283], [4.41, 7.724, 5.619], [0.564, 7.515, 6.451], [6.976, 8.653, 11.598], [9.622, 7.086, 5.823], [4.414, 2.258, 5.315], [2.874, 2.7, 11.109], [9.619, 0.879, 11.806], [1.221, 1.483, 8.936], [6.127, 2.892, 8.49], [3.434, 6.524, 6.101], [5.331, 5.6, 12.376], [3.928, 3.719, 7.438], [5.436, 10.142, 5.706], [4.317, 1.161, 7.655], [8.194, 6.815, 6.574], [3.628, 3.622, 5.849], [8.135, 2.38, 7.165], [10.084, 6.526, 12.666], [0.884, 2.815, 6.433], [3.536, 6.479, 7.711], [10.128, 1.376, 9.202], [1.424, 10.497, 6.512], [8.848, 4.271, 8.678], [2.868, 0.084, 5.776], [5.616, 8.594, 6.27], [9.664, 3.369, 11.0], [0.703, 9.109, 6.193], [7.292, 7.074, 11.692], [2.029, 4.068, 11.642], [4.856, 10.296, 9.927], [10.112, 3.799, 6.344], [3.99, 2.791, 9.913], [4.089, 6.539, 9.248], [1.507, 2.741, 7.949], [3.265, 5.503, 10.148], [9.53, 0.245, 14.296], [4.094, 9.211, 10.888], [7.982, 9.47, 12.535], [3.165, 3.582, 15.462], [0.501, 4.671, 14.816], [10.142, 0.594, 21.687], [8.395, 9.978, 21.4], [8.909, 3.795, 18.166], [6.643, 9.656, 23.212], [8.394, 7.255, 21.208], [8.39, 2.005, 21.201], [7.479, 7.852, 15.928], [8.395, 4.113, 15.475], [6.678, 0.715, 19.557], [4.892, 8.509, 22.789], [7.877, 6.448, 17.323], [6.43, 6.716, 14.656], [1.391, 8.51, 22.793], [1.391, 4.732, 21.403], [1.293, 5.97, 17.224], [4.892, 9.979, 21.398], [8.391, 3.256, 22.787], [6.578, 8.554, 19.39], [8.393, 4.73, 21.401], [2.937, 0.848, 15.066], [4.962, 1.907, 19.114], [3.143, 1.963, 23.156], [3.147, 7.215, 23.165], [5.022, 0.628, 17.412], [6.642, 5.844, 21.692], [1.623, 0.456, 17.549], [8.26, 7.312, 19.107], [3.206, 0.965, 19.645], [4.89, 4.731, 21.401], [6.639, 7.216, 23.16], [6.641, 1.964, 23.154], [3.121, 8.2, 18.639], [1.312, 3.499, 17.871], [4.888, 7.256, 21.205], [9.138, 7.295, 15.031], [4.89, 2.005, 21.201], [10.138, 1.962, 23.16], [1.391, 9.98, 21.4], [3.142, 0.594, 21.686], [1.389, 7.258, 21.21], [6.679, 6.011, 19.567], [8.31, 2.171, 19.106], [8.393, 8.508, 22.791], [4.436, 2.076, 15.948], [3.141, 9.656, 23.213], [1.388, 2.007, 21.203], [4.89, 3.256, 22.786], [10.144, 9.655, 23.216], [10.139, 7.213, 23.169], [1.553, 6.951, 18.974], [10.141, 5.846, 21.694], [10.206, 4.001, 16.575], [1.39, 3.258, 22.789], [6.644, 0.593, 21.685], [3.141, 5.846, 21.693], [4.999, 7.23, 18.914], [3.833, 2.984, 17.887], [2.995, 5.747, 19.482], [6.1, 3.081, 16.242], [4.455, 6.792, 14.074], [3.062, 4.815, 17.136], [6.757, 9.954, 17.877], [6.641, 4.404, 23.214], [7.294, 9.828, 15.807], [2.791, 6.242, 12.948], [10.117, 6.505, 19.51], [4.865, 5.621, 17.656], [10.141, 4.403, 23.217], [1.511, 1.804, 18.919], [3.14, 4.404, 23.216], [5.536, 8.33, 17.172], [6.825, 4.6, 17.538], [1.573, 2.701, 14.186], [6.509, 3.203, 19.129], [7.67, 1.716, 15.239], [3.982, 8.662, 14.445], [3.236, 9.394, 16.645], [10.194, -0.199, 16.567], [1.055, 6.896, 14.783], [3.806, 7.982, 9.907], [4.062, 0.118, 13.44], [3.278, 2.051, 12.514], [8.109, 1.11, 17.42], [1.168, 8.654, 16.157], [3.347, 6.222, 15.568], [8.635, 8.885, 17.83], [10.426, 2.197, 15.843], [1.426, 6.967, 11.012], [10.143, 1.165, 19.44], [8.34, 5.609, 13.787]]}, "notes_on_the_results": {"known_limit": "Where our DFT code holds a lanthanide's 4f shell in the core, it uses pslibrary's PAW files with an added f projector. That projector was set by agreement with VASP, so a repeat in VASP isn't wholly independent. "}, "run_times": ["melt and quench of 2 cells with the learned potential PET-MAD, 64 runs (164 atoms): 3,929 to 6,379 s each on 4 vCPUs (AMD EPYC).", "r²SCAN relaxation in our DFT code, 128 runs (164 atoms): 197 to 1,053 s each on 16 vCPUs (AMD EPYC, Intel Xeon).", "HSE06 single point in our DFT code, 4 runs (164 atoms): 778 to 956 s each on 16 vCPUs (AMD EPYC, Intel Xeon)."]}